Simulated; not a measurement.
{"formula": "Cr6C3N", "space_group": "C2/m", "property": "magnetic ground state among collinear orders", "method": {"name": "r²SCAN", "program": "dft", "known_error": "On metals of V to Ni other than oxides and halides in our tests, it told rightly whether a magnet has a net moment or is an antiferromagnet in 82 of 96, made strong magnets' net moments 14% too large on average, and gave moments to 13 of 22 that have no magnetic order. Its competing phases and elements may have used any of our builds. Put on one zero, their energies agreed within 0.13 meV per atom in nine of ten, but about one magnetic run in fifty ended in another state."}, "notes": ["The moments are spins alone, and a site's is that within a sphere whose radius is about 0.4 of its atom's shortest bond.", "A label such as Cr1 counts that element's sites, in the structure's order.", "Plain r²SCAN's moments in the antiferromagnetic metals that we tested were about right where the measured ones are large, but 1 to 2 μB too high where those are about 2 μB or less. Plain r²SCAN also gives moments, small or large, to many metals that have no magnetic order.", "r²SCAN puts the magnetic metals Cr, Fe and Co too low in energy beside many of their compounds, so this crystal's energy above the hull may be too high."], "caution": "Some of these results are doubtful; see the notes after them.", "values": {"magnetic_order": "antiferromagnetic", "kind_of_order_is_decided_in_this_method": true, "net_moment_μB_per_formula_unit": 0.0, "site_moments_μB": {"Cr1": [1.46, -1.46], "Cr2": [1.91, -1.91], "Cr3": [1.59, -1.59], "C2": [0.04, -0.04], "N": [0.09, -0.09]}, "list_of_orders": [{"order": "the ground state's order (spins opposed in all of the Cr2–Cr3 pairs at 2.43 Å, half of the Cr3–Cr3 pairs at 2.59 Å, none at 2.87 Å, none of the Cr1–Cr1 pairs at 3.90 Å, all at 3.93 Å and none of the Cr2–Cr2 pairs at 4.08 Å)", "energy_meV_per_magnetic_atom": -118}, {"order": "spins opposed in all of the Cr2–Cr3 pairs at 2.43 Å, half of the Cr3–Cr3 pairs at 2.59 Å, all at 2.87 Å, none of the Cr1–Cr1 pairs at 3.90 Å, none at 3.93 Å and none of the Cr2–Cr2 pairs at 4.08 Å", "energy_meV_per_magnetic_atom": -102}, {"order": "spins opposed in all of the Cr2–Cr3 pairs at 2.43 Å, half of the Cr3–Cr3 pairs at 2.59 Å, all at 2.87 Å, all of the Cr1–Cr1 pairs at 3.90 Å, none at 3.93 Å and all of the Cr2–Cr2 pairs at 4.08 Å", "energy_meV_per_magnetic_atom": -101}, {"order": "spins opposed in all of the Cr2–Cr3 pairs at 2.43 Å, none of the Cr3–Cr3 pairs at 2.59 Å, none at 2.87 Å, none of the Cr1–Cr1 pairs at 3.90 Å, none at 3.93 Å and none of the Cr2–Cr2 pairs at 4.08 Å", "energy_meV_per_magnetic_atom": 0}]}, "structure": {"cell": {"a": 9.458, "b": 2.804, "c": 7.091, "beta": 94.93}, "sites": [["Cr", "4i", 0.0883, 0, 0.2615], ["Cr", "4i", 0.3546, 0, 0.4039], ["Cr", "4i", 0.3594, 0, 0.0615], ["C", "2a", 0, 0, 0], ["C", "4i", 0.2595, 0, 0.7839], ["N", "2c", 0, 0, 0.5]], "relaxed_in": "r²SCAN", "starting_structure": "a calculated one from the Alexandria database"}, "ground_state": {"method": "r²SCAN", "program": "dft", "energy_above_hull_meV_per_atom": 66}, "notes_on_the_results": {"notes": ["By their coarse meshes of k-points, the list's energies can be several meV off.", "Spins are opposed in all of the Cr2–Cr3 pairs at 2.43 Å and in half of the Cr3–Cr3 pairs at 2.59 Å. The pairs that N bridges at over 140° are Cr–N–Cr at 3.90 Å (180°) and 4.08 Å (180°), all parallel.", "This is the lowest state found from 59 collinear starts. The list's distances and energies, per Cr, are from rougher runs with fewer k-points, on one structure close to the final one. With the two compared states relaxed and with the full k-points, this state lies 89 meV per Cr below the state that parallel spins led to. Some spins of a parallel start turned over by themselves, so there is no relaxed parallel state to compare with. The list leaves out further states, from +16.6 up.", "In its magnetic order, a distortion strains the crystal by up to 0.5% and shifts atoms by up to 0.02 Å, which is averaged out in the structure that is given."]}}